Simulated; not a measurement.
{"formula": "AsSe2", "space_group": "C2", "property": "piezoelectric response", "method": {"name": "r²SCAN+rVV10, from the Berry phases and stresses of strained cells, the Born charges and the vibrations at Γ, at 0 K, with the response to a field in r²SCAN", "program": "dft", "known_error": "In our tests of r²SCAN on three crystals like wurtzite, d₃₃ was 2 to 20% from the measured one, and a soft crystal's coefficients, or those whose electrons' and atoms' parts largely cancel, can be much further off."}, "notes": ["The coefficients are the independent ones of one domain, in Voigt's notation, with x along a and y in the plane of a and b. e is for a held strain, and d for a free crystal. Both change sign in the inverted crystal.", "The remaining notes are on the crystal's structure and ground state.", "The gap in r²SCAN+rVV10 is typically 20 to 30% too narrow, by our tests."], "structure": {"cell": {"a": 15.449, "b": 4.167, "c": 11.925, "beta": 124.1}, "sites": [["As", "4c", 0.1322, 0, 0.4403], ["As", "4c", 0.1841, 0.9133, 0.059], ["Se", "4c", 0.0333, 0.2789, 0.932], ["Se", "4c", 0.0916, 0.3678, 0.5662], ["Se", "4c", 0.168, 0.7924, 0.8515], ["Se", "4c", 0.2039, 0.3793, 0.3512]], "relaxed_in": "r²SCAN+rVV10", "starting_structure": "a calculated one from the Alexandria database"}, "values": {"largest_longitudinal_e_C_per_m2": 1.49, "largest_longitudinal_d_pC_per_N": 65.5, "largest_shear_d_pC_per_N": 67.1, "size_of_hydrostatic_d_pC_per_N": 52.3, "largest_longitudinal_g_mV_m_per_N": 255, "largest_thickness_coupling_k2_percent": 33.7, "largest_shear_thickness_coupling_k2_percent": 19.2, "largest_clamped_film_e31f_C_per_m2": 0.82, "largest_harvesting_figure_GPa": 3.1, "e_C_per_m2": {"e14": 0.02, "e16": 0.23, "e21": 0.31, "e22": 1.49, "e23": 0.08, "e25": 0.04, "e34": -0.07, "e36": 0.04}, "d_pC_per_N": {"d14": 15.4, "d16": 15.4, "d21": -12.2, "d22": 65.5, "d23": -1.0, "d25": 24.5, "d34": -16.5, "d36": -1.4}, "elastic_constants_GPa": {"C11": 85.1, "C12": 20.1, "C13": 16.7, "C22": 26.9, "C23": 5.2, "C33": 22.2, "C44": 4.7, "C55": 5.1, "C66": 18.4, "C15": 2.1, "C25": -0.9, "C35": -1.3, "C46": -3.7}}, "ground_state": {"method": "r²SCAN+rVV10", "program": "dft", "energy_above_hull_meV_per_atom": 15, "magnetic_order": "none"}, "notes_on_the_results": {"notes": ["The longitudinal e is largest in size along b, at +1.49 C/m². Of that, +0.22 comes from the electrons with the atoms held, and +1.27 from the atoms' shifts.", "A plate's most nearly longitudinal thickness vibration has a coupling k² of up to 33.7%, with the plate's normal along b. Along it, the static permittivity with the cell held is 18.3, and the stiffness against stretching is 27 GPa. A shear thickness vibration's k² is up to 19.2%, with the normal along (x, y, z) = (0.53, 0.85, 0.00). Its motion is along (x, y, z) = (−0.66, 0.75, 0.00), with an e of 0.69 C/m² in size and a stiffness at zero field of 12.9 GPa. The static permittivity along that normal is 17.6.", "In a film that its substrate holds in the plane, the transverse coefficient e₃₁,f, which is the charge on its faces for a stretch in the plane, is up to 0.82 C/m² in size, with the film's normal along b. With that normal, e₃₁,f is −0.82 C/m² for a stretch along (x, y, z) = (0.99, 0.00, −0.15), against −0.19 for one across that. Of the −0.82, −0.41 comes from the electrons with the atoms held, and −0.41 from the atoms' shifts, to which the vibration at 108 cm⁻¹ (63% Se and 37% As, by kinetic energy) gives −0.29. The harvesting figure e₃₁,f²/ε is up to 3.1 GPa, with the normal along (x, y, z) = (−0.52, −0.52, 0.67), where e₃₁,f is 0.62 C/m² in size and the film's relative permittivity is 14.1.", "In size, the largest longitudinal d is 65.5 pC/N, along b. The largest voltage coefficient g of a plate with electrodes on its faces, which is d over the free crystal's permittivity, both along its normal, is 255 mV m/N, along b. The largest shear coefficient of any cut is 67.1 pC/N in size, with the field along (x, y, z) = (−0.47, 0.82, 0.34), and the shear in a plane that contains the field. The hydrostatic coefficient, which is the polarisation that an equal pressure on all sides gives, is 52.3 pC/N in size. For a field along the polar axis, in whichever sense gives the larger result, the least of the three principal strain coefficients is −20.1 pC/N."]}, "run_times": {"this_property": ["r²SCAN+rVV10 finite-difference Γ-point phonons with their ground state (12 atoms, 80 k-points): 14 s on one H100 GPU.", "r²SCAN DFPT permittivity and Born charges with their ground state (12 atoms, 80 k-points, further k-points of its own for the field's response): 67 s on 16 vCPUs (AMD EPYC).", "r²SCAN+rVV10 single point with Berry-phase polarisation, 6 runs (12 atoms, 8×8×8 k-mesh): 2.4 to 6.5 min each on 16 vCPUs, summing to 21 min.", "r²SCAN+rVV10 single point with Berry-phase polarisation, 3 runs (12 atoms, 8×8×8 k-mesh): 19 to 29 s each on one H100 GPU, summing to 77 s.", "Together these used 5.8 vCPU-hours and 90 s of an H100."]}}